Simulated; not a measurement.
{"formula": "CsUBr6", "space_group": "R-3m", "property": "band gap", "method": {"name": "HSE06, without phonons or spin–orbit coupling", "program": "dft", "known_error": "We have no test on such magnets, and in our tests on four magnetic dioxides of actinides HSE06 missed the measured gap by 0.3 eV on average."}, "notes": ["Whether the gap is direct is judged in the zone of the magnetic cell, which is twice as large as the crystal's primitive cell and folds its bands.", "Spin–orbit coupling, which is left out, splits a partly filled f shell, and may change this gap markedly.", "The remaining notes are on the crystal's structure and ground state.", "The ground state's moments on uranium are the spins alone, without the orbital moments that spin–orbit coupling brings. The real moments on uranium, and their order, may be quite different, or they may vanish.", "r²SCAN+U can choose the wrong magnetic order, or give one to a crystal that really has none."], "structure": {"cell": {"a": 7.567, "c": 20.707}, "sites": [["Cs", "3a", 0, 0, 0], ["U", "3b", 0, 0, 0.5], ["Br", "18h", 0.1671, 0.8329, 0.4245]], "relaxed_in": "r²SCAN+U (U = 1 eV on uranium)", "starting_structure": "a calculated one from the Open Quantum Materials Database"}, "values": {"band_gap_eV": 2.74, "gap_type": "indirect", "least_direct_gap_eV": 2.77, "band_gap_with_spin_orbit_eV": null, "sizes_of_the_largest_moments_within_atomic_spheres_μB": {"U": 1.16}}, "ground_state": {"method": "r²SCAN+U", "program": "dft", "energy_above_hull_meV_per_atom": 25, "band_gap_eV": 1.82, "band_gap_with_spin_orbit_eV": 1.67, "magnetic_order": "antiferromagnetic"}, "notes_on_the_results": {"notes": ["HSE06 with spin–orbit coupling isn't set up here for magnets. The change that the coupling makes in r²SCAN+U would leave a gap of 2.59 eV, but what it does to this partly filled shell there needn't hold in HSE06.", "The remaining notes are on the crystal's structure and ground state.", "The crystal lies 25 meV per atom above another structure of this formula, one built by analogy with a form of CsUCl₆, in space group R-3m too but with its atoms arranged differently.", "The spins lie 7.6 Å or more apart and hardly couple, so they would be paramagnetic at all but the lowest temperatures."]}, "run_times": {"this_property": ["HSE06 single point with band energies, 2 runs (16 atoms, 12 k-points, bands at 7 k-points, spin-polarised): 4.7 to 7.2 min each on 32 vCPUs (Intel Xeon).", "PBEsol+U single point, 2 runs (16 atoms, 6 k-points, spin-polarised): 20 s each on 4 vCPUs (Intel Xeon).", "PBEsol+U search for the lowest filling of the orbitals (16 atoms, 6 k-points, spin-polarised, light settings): 74 s on 4 vCPUs (Intel Xeon).", "Together these used 6.5 vCPU-hours."]}}